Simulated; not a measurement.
{"formula": "Sr2Au4Ge3Bi", "space_group": "P-4m2", "property": "optical response and colour of a metal", "method": {"name": "r²SCAN", "program": "dft", "known_error": "In our tests on 21 metals, its reflectance near 633 nm missed the measured one by 4 percentage points in the median, but by 19 to 28 in copper, TiN and AuAl₂, and in an earlier test by 38 in VN."}, "notes": ["The spectrum is that of independent particles, without local fields or spin–orbit coupling. The free electrons' damping isn't calculated, but taken as 0.1 eV. The transitions between bands are smeared by 0.1 eV, and their lifetimes, which would smooth peaks and dips, are left out.", "A reflectance is a flat surface's at normal incidence, and the colour is that of its mirror reflection in daylight. They and ε are means over polarisations. The film is free-standing and has that mean ε, and the sunlight is AM1.5G. The sphere is far smaller than the wavelength, and a value for a range is a mean over photon energy. The dip is the lowest clear local minimum from 390 to 750 nm, and its place is only rough.", "r²SCAN puts the filled d bands of Au too high, so any transitions from them begin too low, in a true metal by some tenths of an eV.", "The lowest plasmon is taken as the first energy at which ε₁ rises through zero with an ε₂ under 2, or under 5 if that zero is sharp. The strongest peak of energy loss can lie far higher. Over 8 eV ε₁ often grazes zero, so the plasmon can be many eV wide, and another zero could have counted. Its energy hasn't been tested against measurement."], "structure": {"cell": {"a": 4.556, "c": 11.162}, "sites": [["Sr", "2g", 0, 0.5, 0.2321], ["Au", "1a", 0, 0, 0], ["Au", "1b", 0.5, 0.5, 0], ["Au", "2g", 0, 0.5, 0.6572], ["Ge", "1c", 0.5, 0.5, 0.5], ["Ge", "2g", 0, 0.5, 0.8802], ["Bi", "1d", 0, 0, 0.5]], "relaxed_in": "r²SCAN", "starting_structure": "a calculated one from the Alexandria database"}, "values": {"unscreened_plasma_energy_of_free_electrons_eV": 4.33, "least_unscreened_plasma_energy_over_polarisations_eV": 4.01, "polarisation_of_plasmon_and_onset": "across c", "lowest_plasmon_eV": 12.18, "interband_onset_eV": null, "reflectance_percent": {"450 nm": 49, "550 nm": 47, "633 nm": 47, "650 nm": 48}, "permittivity_at_633_nm": {"ε1": -1.4, "ε2": 12}, "dip_in_reflectance": {"wavelength_nm": 580, "reflectance_percent": 44}, "interband_ε2": {"0.5 eV": 84, "0.75 eV": 44, "1 eV": 21, "1.25 eV": 20, "1.5 eV": 15, "2 eV": 11, "3 eV": 13, "5 eV": 6.5}, "plasmonic_quality_−ε1/ε2_at_633_nm": 0.12, "colour_CIELAB": {"L*": 74, "a*": -2, "b*": -3, "C*": 3}, "sunlight_absorbed_by_an_opaque_piece_percent": 39, "daylight_through_a_10_nm_film_percent": 32, "width_of_hyperbolic_range_eV": 0.0, "absorption_of_a_small_sphere_in_water_um2_per_um3": {"400 to 700 nm": 19, "700 to 1350 nm": 7.3}, "mean_interband_ε2_from_800_to_2500_nm": 33}, "ground_state": {"method": "r²SCAN", "program": "dft", "energy_above_hull_meV_per_atom": 45, "magnetic_order": "none"}, "notes_on_the_results": {"notes": ["The free electrons' plasma energy is 4.33 eV (4.5 across c and 4.0 along c). The plasmon is given for light polarised across c, where the crystal conducts best. With the transitions between bands, the lowest plasmon lies at 12.18 eV, where that polarisation's ε₁ rises through zero and ε₂, with the free electrons' part, is 0.92.", "Up to 8 eV, the mean ε₂ of the transitions between bands has a local peak of 15 at 2.4 eV. For light polarised across c, the ε₂ of the transitions between bands is already over 1 at 0.3 eV, the lowest energy that is looked at, so no onset is given. A clear window, in which it stays under 1 just above the plasmon, is looked for only where the plasmon lies under 5 eV.", "At 633 nm, by axis, ε is −2.5 + 13i across c and 0.65 + 8.6i along c. Depending on the polarisation, it reflects 51% across c and 38% along c, a contrast of 13 points.", "Between 0.5 and 5 eV, a small sphere of it in water absorbs with its most prominent peak at 1.95 eV, where its cross-section for each volume is 17 μm² per μm³ and ε is 0.50 + 8.6i for the polarisation that absorbs most. By 5 eV that cross-section has risen further, to 73. The sphere's plasmon needs ε₁ near −3.5 and a small ε₂.", "From 1.93 eV to 2.93 eV, ε₁ is negative for one polarisation and positive for another. But to count as hyperbolic it has to be larger in size than ε₂ in both, and no such range is 0.05 eV wide. Within that stretch it comes nearest at 2.52 eV, where ε is −3.9 + 13i across c and 4.9 + 15i along c."]}, "run_times": {"this_property": ["r²SCAN single point with independent-particle optics (10 atoms, 256 k-points, 128-point k-mesh for the optics, 154 bands, k·p interpolation between the k-points): 2.0 min on 4 vCPUs (AMD EPYC)."]}}